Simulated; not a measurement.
{"formula": "KTaO3", "space_group": "Pm-3m", "property": "the gap in a hybrid made for molecules, with unscreened exchange at long range", "method": {"name": "a long-range corrected hybrid, starting from the crystal as relaxed in r²SCAN", "program": "dft", "settings": {"hybrid": "CAM-B3LYP"}, "run_in": "CAM-B3LYP", "as_run": ["The DFT code calculated the crystal as relaxed in r²SCAN, with no atom moved, in CAM-B3LYP, which has 19% exact exchange at short range and 65% at long range, with parameters fitted to molecules."], "in_general": "CAM-B3LYP (Yanai et al., 2004) and LC-ωPBE (Vydrov and Scuseria, 2006) lack a crystal's screening. Spin–orbit coupling and zero-point motion are left out. Allowing for those, in our tests CAM-B3LYP's gaps were 1 to 3 eV too wide in semiconductors and main-group oxides, and LC-ωPBE's 4 to 5, reaching 5 and 7 with partly filled d shells. CAM-B3LYP was within about 1 eV in alkali halides and alkaline-earth fluorides. The DFT code gives the levels and the moments. Our own scripts find the band edges, taking levels between the k-mesh's points from a like hybrid of shorter range."}, "notes": ["The DFT code calculated the crystal as relaxed in r²SCAN, with no atom moved, in CAM-B3LYP, which has 19% exact exchange at short range and 65% at long range, with parameters fitted to molecules."], "values": {"band_gap_by_CAM-B3LYP_in_eV": 6.65}, "structure": {"cell": {"a": 3.99}, "sites": [["K", "1a", 0, 0, 0], ["Ta", "1b", 0.5, 0.5, 0.5], ["O", "3c", 0, 0.5, 0.5]], "relaxed_in": "r²SCAN", "starting_structure": "a measured one from the Crystallography Open Database"}, "notes_on_the_results": {"notes": ["Band gap (CAM-B3LYP): 6.65 eV, indirect, from R to Γ. The least direct gap is 7.22 eV, at Γ. r²SCAN's own gap is 2.62 eV, and its least direct gap is 3.26 eV."]}, "run_times": {"this_calculation": ["CAM-B3LYP single point (5 atoms, 128 k-points): 4 s on 16 vCPUs (AMD EPYC)."]}}